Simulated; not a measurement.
{"formula": "Ca3Ce2UN6", "space_group": "C2/m", "property": "orbital make-up of the electronic states", "method": {"name": "r²SCAN, with Löwdin's projections of the states", "program": "our DFT code", "known_error": "In our tests on 61 crystals, our DFT code and VASP agreed within 0.05 eV on a centre and 1 point on a share nine times in ten, but another choice of orbitals often changes a share by 10 to 60% of itself, and typically moves a centre by 0.1 eV, or by 0.3 for an early metal's d and 0.7 for a metal's p."}, "notes": ["Our DFT code projects the states on free atoms' orbitals, made orthogonal by Löwdin's method, and our own script averages over energy, so counts and shares are approximate.", "A shell's centre is the mean energy of the middle 80% of its filled states, over all its element's atoms, and its marks are the means around their 10% and 90% points. Its count includes its share of the bonds, so a formally empty shell has one too.", "What a shell has below the lowest energy that is counted, as in the 2s bands of N, O and F, is left out, so its count can be short.", "Energies are from the Fermi level, and states are counted down to −12 eV. A shell may have gaps between its marks, so its centre is a mean and needn't be a level. Weight in a distant band can pull a mark far out, and the centre too.", "In reality the 5f states of U are much changed by spin–orbit coupling and by correlation, which are left out, so their figures are only a rough guide.", "Densities of states are of both spins, and are converged to about 5%, except beside narrow peaks and in dips. Those at the Fermi level are averaged over about 0.1 eV, so beside a steep edge they take in its tail.", "The rest of the states lies in shells that aren't named, such as most elements' outer s, or in no orbital, as between the atoms. Most metals' empty p shells aren't projected on, so their neighbours' counts and shares take in part of that weight.", "The empty d shell of Ca is projected on for the shares, and not for the counts.", "The d shells of Ca, Ce and U are wide enough to take in part of the neighbours' states, so their weight in the filled states and at the Fermi level can be too high.", "These states are calculated without spin–orbit coupling, which would split Ce 4f.", "The remaining notes are on the crystal's structure and ground state.", "r²SCAN leaves the 4f electron of trivalent Ce at the Fermi level, which can make an insulator a metal. A partly filled 4f shell has several states in r²SCAN, and a calculation can end in one that is up to 0.1 eV per atom above the lowest.", "A partly filled 5f shell has several states in r²SCAN, and a calculation can end in one that is up to 0.1 eV per atom above the lowest, with another gap and another ranking of the magnetic orders. In our tests, r²SCAN's volumes for metals with moments on uranium ran from 4% too small to 7% too large. In our tests against measurement, r²SCAN bound U₂N₃ too strongly, by 0.12 to 0.15 eV per atom, though it had UN's formation energy right.", "DFT can miss strong correlation in the 5f bands of uranium, so the real states at the Fermi level may be quite different.", "r²SCAN can give a metal moments that are too large, or that the real one lacks, and can choose the wrong order."], "caution": "The crystal's structure or ground state is in some doubt; see the notes after the results.", "values": {"filled_shells": {"Ce 5d": {"electrons_per_atom": 1.6, "centre_eV": -3.23, "lower_mark_eV": -4.3, "upper_mark_eV": -2.1}, "Ce 4f": {"electrons_per_atom": 1.0, "centre_eV": -1.26, "lower_mark_eV": -3.1, "upper_mark_eV": 0.0}, "U 6d": {"electrons_per_atom": 1.9, "centre_eV": -3.58, "lower_mark_eV": -4.4, "upper_mark_eV": -2.5}, "U 5f": {"electrons_per_atom": 2.6, "centre_eV": -1.77, "lower_mark_eV": -3.3, "upper_mark_eV": -0.4}, "N 2p": {"electrons_per_atom": 4.1, "centre_eV": -2.86, "lower_mark_eV": -4.0, "upper_mark_eV": -1.9}}, "states_at_the_fermi_level_per_eV_per_atom": 0.58, "mean_states_per_eV_per_atom_in_ranges_from_the_fermi_level": {"−1.5 to 0 eV": 0.11, "−0.3 to 0 eV": 0.27, "0 to 0.3 eV": 0.3, "0 to 1.5 eV": 1.62}, "shares_at_the_fermi_level_percent": {"Ce 4f": 92, "Ca 3d": 3, "Ce 5d": 2, "U 5f": 1, "N 2p": 1, "the rest": 1}, "states_at_the_fermi_level_per_eV_per_atom_of_its_element": {"Ca 3d": 0.058, "Ce 5d": 0.059, "Ce 4f": 3.23, "U 6d": 0.026, "U 5f": 0.087, "N 2p": 0.013}}, "structure": {"cell": {"a": 6.165, "b": 10.682, "c": 6.06, "beta": 109.87}, "sites": [["Ca", "2a", 0, 0, 0], ["Ca", "4g", 0, 0.3362, 0], ["Ce", "4h", 0, 0.167, 0.5], ["U", "2d", 0, 0.5, 0.5], ["N", "4i", 0.2603, 0, 0.717], ["N", "8j", 0.2301, 0.3438, 0.722]], "relaxed_in": "r²SCAN", "starting_structure": "a calculated one from the Alexandria database"}, "ground_state": {"method": "r²SCAN", "program": "our DFT code", "energy_above_hull_meV_per_atom": 7, "magnetic_order": "ferrimagnetic", "kind_of_order_is_decided_in_this_method": false}, "notes_on_the_results": {"notes": ["Within 1.5 eV of the Fermi level the density of states, per eV and atom and averaged over about 0.1 eV, is highest (3.67) at +1.10 eV. It stays above half of that from +0.78 to +1.38 eV. Unaveraged, it is under 0.002, as in a gap or a very light band, from about −1.62 to −0.57 eV.", "The remaining notes are on the crystal's structure and ground state.", "The ground state's moments on uranium are the spins alone, without the orbital moments that spin–orbit coupling brings. The real moments on uranium, and their order, may be quite different, and in many such metals they vanish."]}, "run_times": {"this_property": ["Our DFT code, r²SCAN single point with density of states, 2 runs (12 atoms, 294 k-points, 2,028-point k-mesh for the density of states, spin-polarised): 1.9 to 2.4 min each on 16 vCPUs (Intel Xeon).", "Of these, the runs added for the analysis of the shells (methods run: r²SCAN) used 39 vCPU-minutes.", "Of these, the runs added for the analysis of the Fermi level (methods run: r²SCAN) used 31 vCPU-minutes.", "A calculation may also rest on runs that weren't added for it."]}}